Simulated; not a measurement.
{"formula": "SrBiF5", "space_group": "Pbcm", "property": "refractive index and optical absorption", "method": {"name": "r²SCAN with spin–orbit coupling, by independent particles, with the shift that would give HSE06's gap without the coupling, and without excitons, local fields or phonons", "program": "dft", "known_error": "In our tests it missed 15 measured gaps of compounds of Tl, Pb or Bi by 0.4 eV on average, mostly too low, and eight refractive indices were 4% too high."}, "notes": ["Each transition is smeared by 0.1 eV, which limits how well an onset is placed.", "The remaining notes are on the crystal's structure and ground state.", "Without spin–orbit coupling, the gap in r²SCAN of a compound of Pb, Bi or Po can be far wider than the real one, as it is in PbTe and Bi₂Te₃.", "With spin–orbit coupling a gap in r²SCAN is usually too narrow, so it needn't be nearer the real one than the gap without."], "values": {"refractive_index_at_long_wavelengths": 1.64, "electronic_permittivity": 2.7, "refractive_index_at_589_nm": 1.66, "refractive_index_at_589_nm_by_polarisation": {"along a": 1.65, "along b": 1.64, "along c": 1.69}, "birefringence_at_long_wavelengths": 0.043, "birefringence_at_589_nm": 0.046, "abbe_number": 46, "onset_of_direct_absorption_at_1_per_μm_eV": 6.3, "onset_above_band_gap_eV": 0.03, "onset_of_direct_absorption_at_10_per_μm_eV": 6.43, "direct_absorption_at_589_nm_per_μm": 0, "efficiency_of_an_ideal_solar_cell_0.5_μm_thick_by_direct_absorption_percent": 0.0}, "structure": {"cell": {"a": 4.231, "b": 8.531, "c": 11.968}, "sites": [["Sr", "4c", 0.0194, 0.25, 0], ["Bi", "4d", 0.3783, 0.5637, 0.25], ["F", "4d", -0.0007, 0.722, 0.25], ["F", "8e", 0.0518, 0.0053, 0.6111], ["F", "8e", 0.4852, 0.7351, 0.1142]], "relaxed_in": "r²SCAN", "starting_structure": "a guess, made by putting other elements into another crystal's structure, and relaxing or resizing it with learned potentials"}, "ground_state": {"method": "r²SCAN", "program": "dft", "energy_above_hull_meV_per_atom": 34, "magnetic_order": "none"}, "notes_on_the_results": {"notes": ["Every transition is moved up by 0.95 eV, which without the coupling would make the least direct gap 6.92 eV, as in HSE06. The coupling narrows r²SCAN's least direct gap by 0.62 eV, to 5.35 eV, which the shift makes 6.30 eV. It narrows r²SCAN's band gap by 0.61 eV, and the same change turns the 6.88 eV in HSE06 into 6.27 eV.", "The polarisations' onsets lie close together: their spread, from where one reaches 1 per μm to where all do, is 0.02 eV.", "Up to 13 eV, the mean ε₂, smoothed by 0.1 eV, has peaks of 3.2 at 6.7 eV, 3.5 at 8.6 eV and 3.0 at 9.4 eV.", "Without the coupling, by the same functional and shift, absorption would reach 1 per μm at 6.98 eV, which is 0.10 eV above its band gap of 6.88 eV; the spread between polarisations would be 0.21 eV; the index at 589 nm would be 1.64; the Abbe number would be 53.0; a film's efficiency would be 0.0%."]}, "run_times": {"this_property": ["r²SCAN single point (28 atoms, 30 k-points): 33 s on 4 vCPUs (Intel Xeon).", "HSE06 single point with band energies (28 atoms, 20 k-points, bands at 8 k-points): 23 s on 16 vCPUs (AMD EPYC).", "r²SCAN+SOC single point with band energies (28 atoms, 30 k-points, with a search for the band edges over many further k-points): 20 s on 16 vCPUs (AMD EPYC).", "r²SCAN+SOC single point with independent-particle optics (28 atoms, 54 k-points, 1,458-point k-mesh for the optics, 472 bands): 23 min on 16 vCPUs (Intel Xeon).", "r²SCAN single point with independent-particle optics (28 atoms, 54 k-points, 1,458-point k-mesh for the optics, 236 bands): 2.7 min on 16 vCPUs (Intel Xeon).", "r²SCAN single point with independent-particle optics (28 atoms, 40 k-points, 20-point k-mesh for the optics, 236 bands, k·p interpolation between the k-points): 4.9 min on 4 vCPUs (Intel Xeon).", "Together these used 7.5 vCPU-hours."]}}